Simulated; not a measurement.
{"series": "Ru(PhEt)(chd)* + O* → Ru(cyclo[C(CH2CH2)CHCHCHCHCH])(chd)* + OH* (PhEt is ethylbenzene, C8H10) (chd is 1,3-cyclohexadiene, C6H8) on Ru(10-15)", "what_changes": "the layer that covers the face", "about": "These values are gathered from the members' own records, and the series may have further members that aren't given here. A pair of members is compared in the methods that have both. The methods disagree on it if two put it in opposite orders, each by more than any stated margin, and it's otherwise too close to tell if one is within that margin. Signs are counted likewise. A percentage is null where the mean size is within the margin. Agreement between methods doesn't show that they're right.", "quantities": [{"quantity": "the top above the reactants, in eV", "methods_and_checks": ["Plane-wave PAW DFT. rev-vdW-DF2 made the structures and vibrations, from starts that learned potentials proposed, and r²SCAN+rVV10, optB88-vdW and RPBE are single points on those structures. optB88-vdW is close kin to rev-vdW-DF2, so their agreement shows little. RPBE has no dispersion, so it binds large fragments too weakly, to the slab and to each other. A star marks what is adsorbed. Energies are electronic, with no zero-point energy unless they say so. PET-MAD ran with D3 dispersion. A covered cell keeps its whole layer, and no barrier to getting through that is counted. Against 15 barriers of small molecules on Ru, Rh, Ir and NiAl, derived from measurements (three are those of functionals that match molecular beams, one of them RPBE), the mean absolute error was 0.41 eV (46% of the mean size) in rev-vdW-DF2, 0.50 (55%) in r²SCAN+rVV10, 0.35 (39%) in optB88-vdW and 0.16 (18%) in RPBE. On average rev-vdW-DF2 put the 7 from the gas 0.56 eV (77%) too low, the 5 splittings on the surface 0.29 eV (31%) too low and the 3 recombinations 0.28 eV (22%) too high. In rev-vdW-DF2, 29 differences between them of over 0.2 eV (0.87 on average) were 58% off, and 86% had the right sign. So rev-vdW-DF2 missed our pass mark (0.2 eV and 25%, with differences under 50% off and 85% right in sign). RPBE met it. Trends between faces are barely tested. No measured case had a halogen, a precursor or a large ligand, or was on Mo or a silicide. That check is of clean faces. Among spectators only two values were checked, water's binding among O on Ru and CO's barrier to burning among O on Rh (with 0.44 of a layer, against the measured 0.5), and the mean absolute error was 0.18 eV (20% of the mean size) in rev-vdW-DF2, 0.33 (37%) in r²SCAN+rVV10, 0.18 (21%) in optB88-vdW and 0.27 (30%) in RPBE. These are too few for a pass."], "members": [{"member": "none", "rev-vdW-DF2": 1.67, "r²SCAN+rVV10": 1.73, "optB88-vdW": 1.8, "RPBE": 2.36}, {"member": "O*, 10 in the cell, or 5.9 a nm²", "note": "Its own record lists doubts. ", "rev-vdW-DF2": 2.33, "r²SCAN+rVV10": 2.33, "optB88-vdW": 2.44, "RPBE": 2.86}], "agreement": {"margin": 0.05, "all methods but RPBE": {"on_each_member's_sign": {"agree": 2, "disagree": 0}, "on_each_pair's_order": {"agree": 1, "disagree": 0}}, "all methods": {"on_each_member's_sign": {"agree": 2, "disagree": 0}, "on_each_pair's_order": {"agree": 1, "disagree": 0}}, "r²SCAN+rVV10 against rev-vdW-DF2": {"on_each_member's_sign": {"agree": 2, "disagree": 0}, "on_each_pair's_order": {"agree": 1, "disagree": 0}, "mean_difference": 0.03, "mean_absolute_difference_as_percent_of_the_mean_size": 1.5, "mean_absolute_difference_in_changes_between_members_as_percent_of_their_mean_size": 9.1}, "optB88-vdW against rev-vdW-DF2": {"on_each_member's_sign": {"agree": 2, "disagree": 0}, "on_each_pair's_order": {"agree": 1, "disagree": 0}, "mean_difference": 0.12, "mean_absolute_difference_as_percent_of_the_mean_size": 6.0, "mean_absolute_difference_in_changes_between_members_as_percent_of_their_mean_size": 3.0}, "RPBE against rev-vdW-DF2": {"on_each_member's_sign": {"agree": 2, "disagree": 0}, "on_each_pair's_order": {"agree": 1, "disagree": 0}, "mean_difference": 0.61, "mean_absolute_difference_as_percent_of_the_mean_size": 30.5, "mean_absolute_difference_in_changes_between_members_as_percent_of_their_mean_size": 24.2}}}]}